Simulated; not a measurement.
{"formula": "Sr2IO5", "space_group": "C2", "property": "altermagnetism and spin splitting", "method": {"name": "r²SCAN", "program": "dft", "known_error": "Its classing of a given order agreed with a second analysis for all 137 antiferromagnets in our tests, so it is as sure as the calculated order and structure."}, "notes": ["The values leave out spin–orbit coupling.", "The remaining notes are on the crystal's structure and ground state.", "r²SCAN can choose the wrong magnetic order, or give one to a crystal that really has none."], "caution": "The crystal's structure or ground state is in some doubt; see the notes after the results.", "values": {"is_altermagnet": false, "largest_spin_moment_within_a_sphere_μB": 0.17}, "structure": {"cell": {"a": 10.75, "b": 4.836, "c": 6.8, "beta": 123.85}, "sites": [["Sr", "4c", 0.2111, 0, 0.7444], ["I", "2a", 0, 0.0169, 0], ["O", "2a", 0, 0.3963, 0], ["O", "4c", 0.0435, 0.9923, 0.3158], ["O", "4c", 0.2138, 0.0004, 0.1258]], "relaxed_in": "r²SCAN", "starting_structure": "a calculated one from the Alexandria database"}, "ground_state": {"method": "r²SCAN", "program": "dft", "energy_above_hull_meV_per_atom": 183, "magnetic_order": "antiferromagnetic"}, "notes_on_the_results": {"notes": ["In the calculated order, spins are parallel out to 2.77 Å, and opposed in all of the O2–O2 pairs at 3.12 Å and in none of the O3–O3 pairs at 3.30 Å. An element's sites are numbered as they come in the structure. The real crystal's pattern can be another.", "It isn't an altermagnet, since a translation takes one spin's atoms to the other's, which makes the two spins' bands the same at every k-point. None of the orders that were searched is one.", "The remaining notes are on the crystal's structure and ground state.", "Where a spin is spread over several atoms, as here, the gap in r²SCAN was typically about half of HSE06's in our tests."]}}